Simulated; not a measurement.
{"formula": "VNi7Sb2As2", "space_group": "I4/mmm", "property": "plasma frequency and Fermi velocity", "method": {"name": "r²SCAN", "program": "The DFT code and BoltzTraP2 26.3.1", "known_error": "In our tests on 28 metals, its plasma frequencies missed the measured ones by 13% in the median and were mostly too high, most of all in the magnets Fe and FeSn, at 1.7 and 2.6 times the measured."}, "notes": ["BoltzTraP2 interpolated the bands from 1907 irreducible k-points. The sums over the Fermi surface are at 300 K, without spin–orbit coupling. The plasma frequency is Drude's, unscreened. All electrons are taken to have one mean free path λ, which isn't calculated. Correlations that make electrons heavier are left out.", "These are the figures of the magnetic order that is given, and can change much with that order.", "The remaining notes are on the crystal's structure and ground state.", "r²SCAN can give a metal moments that are too large, or that the real one lacks, and can choose the wrong order."], "caution": "The crystal's structure or ground state is in some doubt; see the notes after the results.", "values": {"plasma_frequency_eV": 3.97, "rms_fermi_velocity_1e5_m_per_s": 4.02, "resistivity_times_mean_free_path_1e-16_ohm_m2": 14.8, "lowest_plasma_frequency_eV": 1.36, "highest_plasma_frequency_eV": 4.76, "resistivity_times_mean_free_path_along_best_axis_1e-16_ohm_m2": 10.5, "resistivity_times_mean_free_path_along_worst_axis_1e-16_ohm_m2": 85.5, "spin_polarisation_of_current_percent": -10}, "structure": {"cell": {"a": 3.586, "c": 28.17}, "sites": [["V", "2a", 0, 0, 0], ["Ni", "2b", 0, 0, 0.5], ["Ni", "4e", 0, 0, 0.3044], ["Ni", "8g", 0, 0.5, 0.0611], ["Sb", "4e", 0, 0, 0.2122], ["As", "4e", 0, 0, 0.3861]], "relaxed_in": "r²SCAN", "starting_structure": "a calculated one from the Alexandria database"}, "ground_state": {"method": "r²SCAN", "program": "dft", "energy_above_hull_meV_per_atom": 90, "magnetic_order": "ferromagnetic", "kind_of_order_is_decided_in_this_method": false}, "notes_on_the_results": {"notes": ["The plasma frequency is 4.76 eV in the ab plane and 1.36 along c, with a root mean square of 3.97.", "The resistivity times λ is 10.5 × 10⁻¹⁶ Ω m² in the ab plane and 85.5 along c, with a harmonic mean of 14.8.", "The mean plasma frequency is 2.67 eV for the majority spin and 2.94 eV for the minority spin, which add in squares. In these sums the two spins have 0.35 and 0.21 states per eV and atom, with root-mean-square velocities of 3.42 and 4.87 × 10⁵ m/s. With one relaxation time, the current's spin polarisation is 10%, in favour of the minority spin.", "The remaining notes are on the crystal's structure and ground state.", "The magnetic order is undecided, since the lowest states are too close to rank with confidence."]}, "run_times": {"this_property": ["r²SCAN single point with band energies, 14 runs (12 atoms, 484 k-points, spin-polarised): from 21 s (bands at 51 k-points) to 1.7 min (bands at 320 k-points) on 16 vCPUs, summing to 11 min.", "BoltzTraP2, band interpolation and Boltzmann transport, 5 runs (12 atoms, 24 bands): from 6 s (51 irreducible k-points) to 35 s (1,907 irreducible k-points) on 4 vCPUs (AMD EPYC), summing to 65 s.", "Together these used 3.0 vCPU-hours."]}}